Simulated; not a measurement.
{"formula": "SrCa2Ga", "space_group": "Pnma", "property": "relaxed structure and formation energy", "method": {"name": "r²SCAN", "program": "dft", "known_error": "On alloys and other crystals with few anions or none in our tests, it missed measured formation enthalpies by 0.05 eV per atom and volumes by 1.5% on average. Its competing phases and elements may have used any of our builds. Put on one zero, their energies agreed within 0.13 meV per atom in nine of ten, but about one magnetic run in fifty ended in another state."}, "notes": ["A learned potential took the relaxation's first steps, and DFT finished it. No distortion of lower symmetry was looked for, except any that an order of spins or orbitals brings, so the crystal may be unstable against one.", "The hull is built from a list of measured and predicted phases of these elements, in the same method. Most of those were relaxed by a learned potential and then loosely by DFT, which in a few left the potential's cell as it was.", "The states at the Fermi level are averaged over about 0.1 eV.", "The formation energy is relative to fcc Sr (ferromagnetic in r²SCAN, unlike the real metal; the moments lower that metal by about 8 meV per Sr atom), fcc Ca and α-Ga.", "Our list of phases has no other structure of this formula, so none was compared."], "caution": "Some of these results are doubtful; see the notes after them.", "values": {"formation_energy_eV_per_atom": -0.278, "energy_above_hull_meV_per_atom": 30, "cohesive_energy_eV_per_atom": 2.48, "band_gap_eV": 0.0, "states_at_fermi_level_per_eV_per_atom": 0.47, "unenhanced_sommerfeld_coefficient_mJ_per_K2_per_mol_of_atoms": 1.1, "density_g_per_cm3": 2.75, "volume_Å3_per_atom": 35.83, "magnetic_order": "ferromagnetic", "kind_of_order_is_decided_in_this_method": false, "net_moment_μB_per_formula_unit": 0.96, "dimensions_of_bonding": 3, "is_polar": false, "nearest_neighbours_Å": {"Ca–Ga": 3.21, "Sr–Ga": 3.32}, "neighbours": {"Sr": "3 Ga (1 at 3.32, 1 at 3.47 and 1 at 3.77 Å) and 10 Ca at 3.84 to 4.14 Å", "Ca": "3 Ga (1 at 3.21, 1 at 3.26 and 1 at 3.29 Å), 4 Ca (1 at 3.63, 1 at 3.67 and 2 at 3.82 Å) and 5 Sr at 3.84 to 4.14 Å", "Ga": "6 Ca (2 at 3.21, 2 at 3.26 and 2 at 3.29 Å) and 3 Sr (1 at 3.32, 1 at 3.47 and 1 at 3.77 Å)"}, "lowest_mixture_of_other_formulas": [{"formula": "Ca28Ga11", "space_group": "Imm2", "share_of_atoms": 0.696, "formation_energy_eV_per_atom": -0.362, "structure_is_from": "the Materials Project"}, {"formula": "Sr", "share_of_atoms": 0.189}, {"formula": "Sr8Ga7", "space_group": "P2_13", "share_of_atoms": 0.115, "formation_energy_eV_per_atom": -0.481, "structure_is_from": "the Materials Project"}], "energy_above_that_mixture_meV_per_atom": 30}, "structure": {"cell": {"a": 9.002, "b": 9.539, "c": 6.677}, "sites": [["Sr", "4c", 0.033, 0.25, 0.1023], ["Ca", "8d", 0.1683, 0.0599, 0.6293], ["Ga", "4c", 0.3768, 0.25, 0.922]], "relaxed_in": "r²SCAN", "before_relaxation": {"source": "a calculated one from the Alexandria database", "space_group": "Pnma", "cell": {"a": 9.008, "b": 9.635, "c": 6.665}, "sites": [["Sr", "4c", 0.032, 0.25, 0.1021], ["Ca", "8d", 0.1695, 0.0592, 0.6286], ["Ga", "4c", 0.3799, 0.25, 0.922]]}}, "notes_on_the_results": {"notes": ["A rougher run with slight opposed spins ended close enough in energy to parallel spins that those may not be the lowest, so the kind of order isn't decided.", "DFT often gives a metal weak moments that the real one lacks, so this one's may not be real."]}, "run_times": {"relaxation_and_ground_state": ["The learned potential PET-MAD, first guess at the structure, which DFT may not use (16 atoms): 11 s on 4 vCPUs (AMD EPYC).", "r²SCAN single point, 2 runs (16 atoms): 31 s (72 k-points, light settings) and 48 s (16 k-points, spin-polarised) on 4 vCPUs (Intel Xeon).", "r²SCAN single point, 8 runs (spin-polarised, light settings): from 15 s to 2.4 min (both of those: 16 atoms, 72 k-points) on 16 vCPUs, summing to 7.4 min.", "r²SCAN relaxation, 4 runs (16 atoms): from 13 s (160 k-points, 2 steps) to 2.8 min (72 k-points, spin-polarised, 7 steps) on 16 vCPUs, summing to 4.3 min.", "r²SCAN single point with band energies (16 atoms, 160 k-points, bands at 102 k-points, spin-polarised): 80 s on 16 vCPUs (Intel Xeon).", "Together these used 3.6 vCPU-hours."]}}